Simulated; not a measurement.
{"formula": "K3Cr(CN)6", "space_group": "P2_1/c", "property": "Bader charges", "method": {"name": "r²SCAN, with Bader's analysis of the density", "program": "our DFT code", "known_error": "In our tests on over 100 crystals, our DFT code's and VASP's mean charges of an element differed by 0.01 e in the median, and by about 0.3 e at most, in perchlorates, where our DFT code's match a calculation with all the electrons."}, "notes": ["A Bader charge is not an oxidation state: in a salt it's usually smaller, and in an alloy it also counts how the atoms share the space.", "Our own script averages the atoms' charges, and gives any maximum of the density on a bond between two like atoms of a non-metal or metalloid to those atoms.", "The remaining notes are on the crystal's structure and ground state.", "r²SCAN can choose the wrong magnetic order, or give one to a crystal that really has none."], "caution": "The crystal's structure or ground state is in some doubt; see the notes after the results.", "values": {"mean_charges_e": {"K": 0.89, "Cr": 1.65, "C": 0.74, "N": -1.46}, "mean_basin_volumes_Å3": {"K": 21.4, "Cr": 8.3, "C": 13.1, "N": 24.0}}, "structure": {"cell": {"a": 8.455, "b": 13.637, "c": 13.535, "beta": 128.56}, "sites": [["K", "4e", 0.107, 0.2394, 0.4799], ["K", "4e", 0.1458, 0.0025, 0.7717], ["K", "4e", 0.3341, 0.5009, 0.7101], ["Cr", "4e", 0.3951, 0.7434, 0.019], ["C", "4e", 0.167, 0.6599, 0.4639], ["C", "4e", 0.22, 0.6815, 0.8422], ["C", "4e", 0.2859, 0.6491, 0.0817], ["C", "4e", 0.373, 0.1473, 0.4188], ["C", "4e", 0.4344, 0.1893, 0.8082], ["C", "4e", 0.4868, 0.1562, 0.033], ["N", "4e", 0.0392, 0.6055, 0.4365], ["N", "4e", 0.1202, 0.6461, 0.7421], ["N", "4e", 0.2261, 0.6001, 0.1225], ["N", "4e", 0.2363, 0.0954, 0.3796], ["N", "4e", 0.3414, 0.146, 0.7134], ["N", "4e", 0.4156, 0.0979, 0.0577]], "relaxed_in": "r²SCAN", "starting_structure": "a measured one from the Crystallography Open Database"}, "ground_state": {"method": "r²SCAN", "program": "our DFT code", "energy_above_hull_meV_per_atom": 158, "magnetic_order": "ferromagnetic", "kind_of_order_is_decided_in_this_method": false}, "notes_on_the_results": {"notes": ["The basins leave out 3% of the cell, where the density is under 0.001 electrons per bohr³.", "The remaining notes are on the crystal's structure and ground state.", "The crystal's relaxation began in space group P-1 with 64 atoms in the primitive cell, and ended within 0.03 Å of the higher symmetry of space group P2_1/c.", "The magnetic order is undecided, since the lowest states are too close to rank with confidence.", "Without a U, the gap in r²SCAN of a compound with moments on an open d shell can be several times too narrow."]}, "run_times": {"this_property": ["Our DFT code, r²SCAN single point with Bader charges (64 atoms, 36 k-points, spin-polarised): 3.5 min on 16 vCPUs (Intel Xeon)."]}}